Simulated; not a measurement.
{"formula": "MgZnTe2", "space_group": "I-42d", "property": "point defect", "of": {"defect": "Te on Zn's site"}, "method": {"name": "HSE06 supercell at one k-point, with the atoms held where r²SCAN+rVV10 left them after a search in PBEsol, and corrected for its size", "program": "VASP 6.6.1, with our DFT code for the band gap and the permittivities, and pydefect 0.10.1 for the correction", "known_error": "This sort of defect wasn't checked systematically, but donors' levels deeper than 0.1 eV were 0.3 eV from measured ones on average, and anion vacancies' 0.5 eV."}, "notes": ["Charges from +4 to −2 were calculated, in a supercell of 48 atoms whose images lie 11.7 Å apart. There, at one mean-value k-point, away from Γ, VASP relaxed 25 defect structures with PBEsol, and then, with r²SCAN+rVV10, the best at each charge that the defect held. A relaxation stops, often at its first step in the second functional, once it is predicted to gain under 4 meV more in the first or 8 meV in the second, and that gain is counted. One that runs out of steps may have up to 50 meV left. The size correction (after Kumagai and Oba) uses a static permittivity of 8.6 to 8.7 by axis.", "Only the nearest neighbours are listed, so longer bonds may be left out.", "The remaining notes are on the crystal's structure and ground state.", "The gap in r²SCAN+rVV10 is typically 20 to 30% too narrow, by our tests.", "With spin–orbit coupling a gap in r²SCAN+rVV10 is usually too narrow, so it needn't be nearer the real one than the gap without."], "caution": "Some of these results are doubtful; see the notes after them.", "structure": {"cell": {"a": 6.289, "c": 12.42}, "sites": [["Mg", "4a", 0, 0, 0], ["Zn", "4b", 0, 0, 0.5], ["Te", "8d", 0.2686, 0.25, 0.125]], "relaxed_in": "r²SCAN+rVV10", "starting_structure": "a calculated one from the Alexandria database"}, "values": {"host_band_gap_eV": 2.79, "stable_charges": [2, 1, 0, -2], "further_charges_may_be_stable": true, "transition_levels": [{"charges": "+2/+1", "above_valence_band_eV": 0.31, "below_conduction_band_eV": 2.48}, {"charges": "+1/0", "above_valence_band_eV": 0.61, "below_conduction_band_eV": 2.18}, {"charges": "0/-2", "above_valence_band_eV": 1.71, "below_conduction_band_eV": 1.08}]}, "ground_state": {"method": "r²SCAN+rVV10", "program": "our DFT code", "energy_above_hull_meV_per_atom": 16, "magnetic_order": "none"}, "notes_on_the_results": {"notes": ["VASP then ran HSE06 on five of the defect's structures and on the perfect cell, with the atoms held. Those are the states that were stable in r²SCAN or might become so, and the hybrid hasn't tested any other charge. The valence-band top is the perfect cell's highest level, moved by r²SCAN's step from its k-point to the true top, and the gap of 2.8 eV is HSE06's by our DFT code. These values leave out spin–orbit coupling, which narrows the ground state's gap by 0.26 eV.", "As the Fermi level rises through the gap, the defect's charge goes from +2 to +1, then 0, then −2. (+2/+1) lies 0.31 eV above the valence-band top and 2.48 eV below the conduction-band bottom. (+1/0) lies 0.61 eV above the valence-band top and 2.18 eV below the conduction-band bottom. (0/−2) lies 1.71 eV above the valence-band top and 1.08 eV below the conduction-band bottom. It takes more than one electron at once, but there the charge −1 lies 0.04 eV higher, so near that a negative U isn't shown.", "Counting from the valence-band top, the study from r²SCAN+rVV10's energies, in the same gap, has (+2/+1) at 0.27 eV; (+1/0) at 0.68 eV; (0/−1) at 1.64 eV; (−1/−2) at 1.68 eV.", "At a charge of +2, it has 4 Te at 2.95 Å, where Zn had 4 Te at 2.65 Å. At a charge of +1, with one unpaired electron and 89% of the atoms' spin on two Te, it has 4 Te at 2.93 to 3.32 Å, where Zn had 4 Te at 2.65 Å, and lies 0.7 Å off the site. At a charge of 0, it has 3 Te at 2.90 to 2.94 Å, where Zn had 4 Te at 2.65 Å (of which 1 Te is now 3.66 Å away), and lies 1.1 Å off the site. At a charge of −2, it has 2 Te at 2.82 to 3.11 Å and 2 Mg at 2.85 to 2.89 Å, where Zn had 4 Te at 2.65 Å (of which 2 Te are now 3.81 Å away), and lies 1.7 Å off the site, and one Te atom has moved 1.4 Å away from the defect's site.", "HSE06 often makes so wide a gap too narrow, by a few tenths of an eV or, in the widest, by over 2 eV, so levels may lie further from one edge or both than is given, and one just inside the true gap may be missed."]}, "run_times": {"this_property": ["Our DFT code, r²SCAN single point, 2 runs (8 atoms): 8 s (36 k-points) and 10 s (147 k-points) on 4 vCPUs (AMD EPYC).", "Our DFT code, r²SCAN single point with band energies, 3 runs (8 atoms): from 8 s (36 k-points, bands at 3 k-points) to 14 s (36 k-points, bands at 39 k-points) on 4 vCPUs (AMD EPYC), summing to 34 s.", "Our DFT code, HSE06 single point with band energies (8 atoms, 75 k-points, bands at 3 k-points): 77 s on 16 vCPUs (AMD EPYC).", "Our DFT code, r²SCAN DFPT Γ-point phonons, permittivity and Born charges with their ground state (8 atoms, 75 k-points, further k-points of its own for the field's response): 46 s on 16 vCPUs (AMD EPYC).", "pydefect, finite-size charge corrections, 28 runs: 2 to 4 s each on 4 vCPUs, summing to 64 s.", "Its runs, timed or not, include those on the perfect crystal, and the semilocal search for the defect's structures."]}}